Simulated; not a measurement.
{"formula": "CsSrIrCl6", "space_group": "P312", "property": "refractive index and optical absorption", "method": {"name": "r²SCAN+rVV10 by independent particles, moved to HSE06's gap, without excitons, local fields, phonons or spin–orbit coupling", "program": "dft", "known_error": "In our tests on 54 crystals with direct gaps over 1.2 eV, it missed the refractive index measured below the gap by 3% on average, while Abbe numbers were about a quarter too high, and absorption near the edge was often only half the measured."}, "notes": ["If p, d or f levels of Ir form a band edge, spin–orbit coupling mixes them, which can brighten a weak or forbidden transition, though not one that parity forbids.", "If this gap lies between the filled and the empty d levels of Ir, excitations within that shell can absorb light far below it.", "The onsets share the error of HSE06's gap. We have no test on such crystals, and in our tests on nine compounds of Pd, Pt or Ir without moments, none an oxide, fluoride or chloride, HSE06 missed the measured gap by 0.3 eV on average, either way.", "Coordinates of k are in the reciprocal axes of the conventional cell.", "The remaining notes are on the crystal's structure and ground state.", "In our tests on compounds of Rh, Ir, Pd, Pt or Au with oxygen or a halogen, the gap in r²SCAN+rVV10 was typically 30 to 50% narrower than HSE06's, which may itself be too wide.", "With spin–orbit coupling a gap in r²SCAN+rVV10 is usually too narrow, so it needn't be nearer the real one than the gap without."], "caution": "Some of these results are doubtful; see the notes after them.", "structure": {"cell": {"a": 6.84, "c": 7.5}, "sites": [["Cs", "1a", 0, 0, 0], ["Sr", "1d", "1/3", "2/3", 0.5], ["Ir", "1f", "2/3", "1/3", 0.5], ["Cl", "6l", 0.3891, 0.0565, 0.6885]], "relaxed_in": "r²SCAN+rVV10", "starting_structure": "a calculated one from the Alexandria database"}, "values": {"refractive_index_at_long_wavelengths": 1.7, "electronic_permittivity": 2.89, "refractive_index_at_589_nm": 1.73, "birefringence_at_long_wavelengths": 0.001, "birefringence_at_589_nm": 0.002, "abbe_number": 33, "onset_of_direct_absorption_at_1_per_μm_eV": 3.91, "onset_above_band_gap_eV": 0.08, "onset_of_direct_absorption_at_10_per_μm_eV": 5.81, "direct_absorption_at_589_nm_per_μm": 0, "efficiency_of_an_ideal_solar_cell_0.5_μm_thick_by_direct_absorption_percent": 0.1}, "ground_state": {"method": "r²SCAN+rVV10", "program": "dft", "energy_above_hull_meV_per_atom": 89, "magnetic_order": "none"}, "notes_on_the_results": {"notes": ["Every transition is moved up by 1.23 eV, which makes the least direct gap 3.87 eV, as in HSE06. The band gap in HSE06 is 3.83 eV, and without phonons nothing is absorbed between the two.", "The transition across r²SCAN+rVV10's least direct gap, at a point near k = (0.46, −0.23, 0.32), is forbidden or nearly so: its Kane energy 2|p|²/m is under 0.01 eV. The first transition at that point whose mean Kane energy is 1 eV or more lies 2.29 eV higher.", "The polarisations' onsets lie close together: their spread, from where one reaches 1 per μm to where all do, is 0.01 eV.", "Up to 11 eV, the mean ε₂, smoothed by 0.1 eV, has peaks of 0.29 at 4.0 eV, 3.9 at 6.2 eV and 9.0 at 7.6 eV.", "Spin–orbit coupling, which is left out, narrows the least direct gap by 0.27 eV, and may move the onsets by as much."]}, "run_times": {"this_property": ["HSE06 single point with band energies (9 atoms, 48 k-points, bands at 5 k-points): 57 s on 16 vCPUs (Intel Xeon).", "r²SCAN+rVV10 single point with independent-particle optics (9 atoms, 4×4×4 k-mesh, 102 bands, k·p interpolation between the k-points): 51 s on 4 vCPUs (Intel Xeon).", "r²SCAN+rVV10 single point with independent-particle optics (9 atoms, 4×4×4 k-mesh, 1 k-point for the optics, 32 empty bands): 36 s on 4 vCPUs (Intel Xeon).", "Together these used 21 vCPU-minutes."]}}